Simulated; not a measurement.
{"formula": "BaBiZnF7", "space_group": "P2_1/c", "property": "band gap", "method": {"name": "HSE06, without phonons or spin–orbit coupling, but for the values that name the coupling", "program": "dft", "known_error": "In our tests on 56 compounds of Tl, Pb or Bi, HSE06 without spin–orbit coupling missed the measured gap by 0.5 eV on average, and was usually too wide."}, "notes": ["HSE06's band edges were sought on its k-mesh, at points where the ground state's bands lie at or near their edges, and where its own levels pointed to a narrower gap. So a place that symmetry doesn't fix is usually taken from those bands, and is only rough.", "The change that spin–orbit coupling makes to the gap is from HSE06 made self-consistent with it.", "HSE06's band edges weren't searched for again with the coupling, so its gap with that may really be narrower.", "In our tests on 16 gaps under 4 eV, HSE06 with the coupling was 0.2 eV narrower than measured on average, and it can be 1 eV narrower in an ionic crystal.", "Coordinates of k are in the reciprocal axes of the conventional cell."], "caution": "The crystal's structure or ground state is in some doubt; see the notes after the results.", "values": {"band_gap_eV": 6.72, "gap_type": "indirect", "valence_top_at": "zone-boundary point k = (0.5, 0, 0)", "conduction_bottom_at": "zone-boundary point k = (0.5, 0.5, 0)", "least_direct_gap_eV": 6.78, "least_direct_gap_at": "near k = (0.5, 0.22, 0)", "band_gap_with_spin_orbit_eV": 5.83, "gap_type_with_spin_orbit": "direct, or nearly so", "least_direct_gap_with_spin_orbit_eV": 5.83}, "structure": {"cell": {"a": 5.613, "b": 10.948, "c": 9.645, "beta": 93.62}, "sites": [["Ba", "4e", 0.2501, 0.1564, 0.4725], ["Bi", "4e", 0.2265, 0.5766, 0.3635], ["Zn", "4e", 0.2892, 0.6485, 0.7107], ["F", "4e", 0.0158, 0.7436, 0.2755], ["F", "4e", 0.1064, 0.5172, 0.1516], ["F", "4e", 0.1481, 0.0048, 0.1135], ["F", "4e", 0.1812, 0.7289, 0.5294], ["F", "4e", 0.4057, 0.5513, 0.8664], ["F", "4e", 0.4169, 0.1142, 0.9089], ["F", "4e", 0.4997, 0.7059, 0.2761]], "relaxed_in": "r²SCAN", "starting_structure": "a calculated one from the Alexandria database"}, "ground_state": {"method": "r²SCAN", "program": "dft", "energy_above_hull_meV_per_atom": 31, "band_gap_eV": 5.73, "band_gap_with_spin_orbit_eV": 4.86, "magnetic_order": "none"}, "notes_on_the_results": {"notes": ["At their nearest, the two edges' k-points lie 0.29 Å⁻¹ apart.", "The remaining notes are on the crystal's structure and ground state.", "The ground state's band edges weren't searched for again with spin–orbit coupling, so its gap with that may be too wide."]}, "run_times": {"this_property": ["HSE06 single point with band energies, 2 runs (40 atoms): 43 s (8 k-points, bands at 5 k-points) and 52 s (12 k-points, bands at 4 k-points) on 16 vCPUs (AMD EPYC).", "HSE06+SOC single point with band energies (40 atoms, 12 k-points, bands at 4 k-points): 4.2 min on 32 vCPUs (AMD EPYC).", "Together these used 2.7 vCPU-hours."]}}